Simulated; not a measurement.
{"formula": "Mg(H2PO4)2·2H2O", "space_group": "P2_1/c", "property": "Seebeck coefficient against doping and temperature", "of": {"carriers": "holes"}, "method": {"name": "Boltzmann equation at a constant relaxation time, on r²SCAN's bands with spin–orbit coupling and without rVV10", "program": "The DFT code and BoltzTraP2 26.3.1", "known_error": "In our only tests with gaps over 1 eV in r²SCAN, on three oxides and TiCoSb, whose gaps reach 2.2 eV, it fell short of all 14 measured coefficients, typically by a third. Our checks add no k-points between the lines that a note describes, so a value can occasionally be off by several times what they show, above all where many bands cross near an edge, as in a supercell."}, "notes": ["Each mass is that of one parabolic band with as many holes and the same conductivity or Seebeck coefficient.", "The values without an axis are for grains of all orientations side by side. In so low a symmetry the axes are the conductivity's principal ones, which are found anew at each doping and temperature.", "While one sign of carrier conducts, the coefficient depends on how the relaxation time changes with energy, and not on its length. The second set of values has scattering in proportion to the density of states, which in doped crystals missed measurements by more, nearly always falling short, and sometimes had the wrong sign.", "Doping only moves the Fermi level in the static crystal's bands, which is crude at 10²¹ per cm³. Phonon drag and polarons are left out, and whether the crystal can be so doped or so heated isn't calculated.", "The remaining notes are on the crystal's structure and ground state.", "The gap in r²SCAN+rVV10 is typically 20 to 30% too narrow, by our tests."], "caution": "Some of these results are doubtful; see the notes after them.", "values": {"net_doping_per_cm3": [1e+18, 1e+19, 1e+20, 1e+21], "seebeck_coefficient_microvolt_per_K": {"300 K": [804, 605, 407, 206], "600 K": [831, 633, 434, 232], "900 K": [845, 646, 448, 246]}, "seebeck_coefficient_with_scattering_by_density_of_states_microvolt_per_K": {"300 K": [810, 612, 414, 220], "600 K": [848, 650, 451, 251], "900 K": [856, 658, 459, 257]}, "seebeck_coefficient_by_axis_microvolt_per_K": {"best conducting": {"300 K": [null, null, null, null], "600 K": [838, 639, 440, 238], "900 K": [845, 646, 448, 246]}, "second": {"300 K": [794, 596, 397, 197], "600 K": [825, 626, 428, 226], "900 K": [838, 640, 441, 240]}, "third": {"300 K": [770, 572, 373, 171], "600 K": [823, 625, 426, 228], "900 K": [858, 659, 461, 263]}}, "conductivity_over_relaxation_time_1e18_per_ohm_m_s": {"300 K": [0.0016, 0.016, 0.16, 1.5], "600 K": [0.0011, 0.011, 0.11, 1.0], "900 K": [0.00078, 0.0078, 0.078, 0.74]}, "conductivity_over_relaxation_time_by_axis_1e18_per_ohm_m_s": {"best conducting": {"300 K": [null, null, null, null], "600 K": [0.0016, 0.016, 0.16, 1.5], "900 K": [0.0012, 0.012, 0.12, 1.1]}, "second": {"300 K": [0.0018, 0.018, 0.18, 1.7], "600 K": [0.0011, 0.011, 0.11, 1.1], "900 K": [0.00081, 0.0081, 0.081, 0.77]}, "third": {"300 K": [0.00087, 0.0087, 0.086, 0.74], "600 K": [0.00048, 0.0048, 0.048, 0.44], "900 K": [0.00036, 0.0036, 0.036, 0.34]}}, "fermi_level_below_the_valence_band_top_eV": {"300 K": [-0.2, -0.14, -0.08, -0.01], "600 K": [-0.43, -0.31, -0.19, -0.07], "900 K": [-0.68, -0.5, -0.32, -0.13]}, "conductivity_mass_in_electron_masses": {"300 K": [18, 18, 18, 19], "600 K": [27, 27, 27, 28], "900 K": [36, 36, 36, 38]}, "seebeck_mass_in_electron_masses": {"300 K": [11, 11, 11, 10], "600 K": [6.8, 6.8, 6.8, 6.3], "900 K": [5.1, 5.1, 5.0, 4.7]}, "highest_power_factor_over_relaxation_time_1e10_W_per_m_K2_s": {"300 K": 6.4, "600 K": 5.4, "900 K": 4.5}, "doping_at_that_power_factor_per_cm3": {"300 K": 1e+21, "600 K": 1e+21, "900 K": 1e+21}, "seebeck_coefficient_at_that_power_factor_microvolt_per_K": {"300 K": 206, "600 K": 232, "900 K": 246}, "gap_of_these_bands_eV": 6.41}, "structure": {"cell": {"a": 5.225, "b": 9.89, "c": 8.53, "beta": 123.78}, "sites": [["Mg", "2a", 0, 0, 0], ["H", "4e", 0.1164, 0.2182, 0.5046], ["H", "4e", 0.4021, 0.5759, 0.3361], ["H", "4e", 0.4153, 0.0465, 0.7287], ["H", "4e", 0.4659, 0.6125, 0.1055], ["P", "4e", 0.1019, 0.714, 0.8425], ["O", "4e", 0.0069, 0.163, 0.8519], ["O", "4e", 0.1288, 0.1614, 0.6063], ["O", "4e", 0.1246, 0.6336, 0.3622], ["O", "4e", 0.4229, 0.6471, 0.9834], ["O", "4e", 0.4681, 0.0355, 0.2036]], "relaxed_in": "r²SCAN+rVV10", "starting_structure": "a calculated one from the Materials Project"}, "ground_state": {"method": "r²SCAN+rVV10", "program": "dft", "energy_above_hull_meV_per_atom": 0, "magnetic_order": "none"}, "notes_on_the_results": {"notes": ["The holes are so heavy that they may hop rather than move in bands, which the calculation assumes.", "The bands have a gap of 6.41 eV, against a gap of 6.41 eV without spin–orbit coupling.", "Within 0.3 eV of their top, the valence bands have maxima at a point near k = (0.21, 0, −0.51) (2 valleys), at the zone-boundary point k = (0, 0.5, 0.5) (one valley, 0.03 eV lower), at Γ (one valley, 0.15 eV lower), at the zone-boundary point k = (0, 0.5, 0.5) (one valley, 0.17 eV lower) and further off at other points. Here k is in the reciprocal axes of the conventional cell. Valleys with a barrier of under 15 meV between them count as one. Where two bands cross, the interpolation can make the crossing look like a valley.", "The sums count the calculated bands' states within 1.2 eV of the band edges, with BoltzTraP2's limit on the Fermi function's argument (fd._FD_XMAX) set to 60. For the second set, our script finds the mean squared velocity at each energy in bins of 0.005 meV, on up to eight randomly shifted k-meshes.", "BoltzTraP2 interpolated the bands from 438 k-points that symmetry leaves distinct, and misses further points near the edges by about 1 meV. The crystal's lattice planes lie up to 9.9 Å apart, so each k-point near a band edge was put on a line of 12 across the zone, at right angles to those planes. As a check, the sums were repeated with lines of half as many, and with a Fourier series that is smoother from one line to the next, each time with other random shifts. That changes the given tables of Seebeck coefficients and conductivities by 5% or less, with a coefficient's size taken as at least 86 μV/K and at most 500. Any that it changes by over 5%, or doesn't give, is null, as is an axis's coefficient wherever its conductivity is. So is any mass or power factor that rests on one, or itself changes by over 10%, or whose best doping isn't settled.", "The highest power factor is sought among the dopings of 10¹⁷ to 10²¹ per cm³ that give the coefficient the carriers' own sign, and leave the Fermi level within 0.5 eV of the gap. At 300, 600 and 900 K it is still rising at one of those limits."]}, "run_times": {"this_property": ["r²SCAN single point, 2 runs (42 atoms): 9 s (36 k-points) and 14 s (108 k-points) on 16 vCPUs (AMD EPYC).", "r²SCAN single point with band energies, 2 runs (42 atoms, 36 k-points): 7 s (bands at 15 k-points) and 18 s (bands at 77 k-points) on 16 vCPUs (AMD EPYC).", "r²SCAN+SOC single point with band energies, 3 runs (42 atoms, 36 k-points): from 46 s (bands at 42 k-points) to 3.4 min (bands at 114 k-points) on 16 vCPUs, summing to 5.0 min.", "r²SCAN+SOC single point with band energies, 2 runs (42 atoms, 36 k-points, bands at 145 k-points): 1.9 to 3.1 min each on 16 vCPUs (Intel Xeon).", "BoltzTraP2, band interpolation and Boltzmann transport, 3 runs (42 atoms, 15 bands): from 28 s (284 irreducible k-points) to 30 s (438 irreducible k-points) on 4 vCPUs (AMD EPYC), summing to 87 s.", "BoltzTraP2, band interpolation and search for valleys (42 atoms, 15 bands, 154 irreducible k-points): 2 s on 4 vCPUs (Intel Xeon).", "Together these used 3.0 vCPU-hours."]}}